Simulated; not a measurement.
{"film": "amorphous SiO₂ of low density", "guest": "Ta", "charge": "+1", "method": "Plane-wave PAW DFT in our DFT code, at Γ, in fixed periodic cells with one added atom of the guest. Many starts were proposed by a learned potential, and r²SCAN found every structure here, with a cutoff of 330 eV, coarse grids and a held total spin. Energies are single points at those structures, with a free spin and the program's search for lower electronic states, in r²SCAN, r²SCAN+rVV10 and PBEsol at 570 eV, and in HSE06 and DD-PBE0 at 510 eV. (The cutoffs are smooth, and the program's warnings quote their upper ends, 10% higher.) Another method may prefer another site, spin or path than r²SCAN's. DD-PBE0 is PBE0 with 1/ε∞ of exact exchange, here 0.51. A full shell with a wide gap was tested for a magnetic state only in r²SCAN. There is no spin–orbit coupling, and no thermal or zero-point term. A cell's highest filled and lowest empty Kohn–Sham levels are given where they lie at the guest, shifted for its images, which can put them outside the gap.", "cells": "The film is modelled by 5 periodic cells, with no surface, which were chosen from 12 for a low energy and a wide gap. Each was built from chosen groups, with no dangling bond, by Wooten, Winer and Weaire's bond switching on our own rough springs, at a chosen 1.8 g/cm³, so its chemistry is assumed, and a deposited film has more defects. The learned potential PET-MAD-S 1.6 then relaxed each, with or without a brief anneal, and kept whichever of 60 or more local disturbances lowered it, and r²SCAN+rVV10 relaxed it to zero stress. This record uses 2 of them.", "check_against_measurements": "This film and charge haven't been checked. In the method's main check, which it missed, singly charged ions' barriers in SiO₂ and As₂Se₃ were about a quarter too low. Six looser comparisons were from 56% too low to 31% too high, and four disputed or doubtful measurements were missed by factors of 2 to 9.", "known_errors": "Cells' barriers scatter by a median 21% of their mean. A missed chain leaves a barrier too high, and a missed site too low. Searched twice as hard from another seed, 11 barriers under 2.8 eV moved by a mean of 7% (37% at worst). Higher ones are usually too high: 11 moved by a mean of 12% (39% at worst), mostly downwards. The RPA, at r²SCAN's structures, differed from 113 full shells' barriers by a mean of 4%, and VASP's r²SCAN from 14 barriers by 1%. In cells four times as large, 9 barriers at charge +1 moved by a mean of 1.4%, and 3 other saddles weren't found again. Real films have rarer and deeper traps, and other defects, than a few small cells do.", "film_alone": {"atoms_in_a_cell": {"Si": 36, "O": 72}, "density_g_per_cm3": 1.97, "r²SCAN_permittivity_at_Γ_as_a_median_of_three_cells": {"static": 3.31, "optical": 1.98}, "gap_at_Γ_eV": {"r²SCAN": 6.48, "r²SCAN+rVV10": 6.36, "PBEsol": 5.73, "HSE06": 7.53, "DD-PBE0": 10.99}}, "definitions": "A cell's barrier is the highest top on the lowest chain of hops found that takes the guest from its lowest site to a site at least 10 Å away, and counts from the lowest site. The search, in r²SCAN, pulled the guest from the low sites in many directions, ran elastic bands between some of them, converged the saddles that mattered, and relaxed to both sides of each. The other methods were run only at the first site and r²SCAN's one or two highest tops, so they can miss their own highest. It's that atom's own barrier, with no field and no other defect. The charge is the whole cell's, and the barrier has no correction for its images. The film's strain energy is that of its atoms as they stand, with the guest taken away, over the untouched film. Its lasting change compares the last site with the first, each emptied and relaxed. Two of the film's atoms count as bonded up to 0.33 Å over their covalent radii's sum, unless both are Si, Ge, B or P and they share two or more N, O or C neighbours. A bond is listed as broken or made only if their distance also changes by over 0.5 Å, and a metal's contacts with metals, Si or Ge aren't listed.", "this_charge's_mean_energy_over_the_stablest_at_mid-gap_eV": {"r²SCAN": 0.0, "HSE06": 0.0}, "mean_barrier_eV": {"r²SCAN": 3.32, "r²SCAN+rVV10": 3.24, "PBEsol": 3.35, "HSE06": 3.48, "DD-PBE0": 3.49}, "methods_spread_percent_of_r²SCAN's": 8, "methods_agree_on_the_cells'_order": false, "rates": {"about": "log₁₀ of the rate a second of such a move, from each method's mean barrier, with an assumed prefactor of 10¹³ a second, no field, and the film and the charge unchanged. An error of 0.2 eV is 1.5 powers of ten at 400 °C.", "100 °C": {"r²SCAN": -31.8, "r²SCAN+rVV10": -30.8, "PBEsol": -32.2, "HSE06": -34.0, "DD-PBE0": -34.1, "r²SCAN's_slowest_and_fastest_cells": [-32.8, -31.0]}, "400 °C": {"r²SCAN": -11.9, "r²SCAN+rVV10": -11.3, "PBEsol": -12.1, "HSE06": -13.1, "DD-PBE0": -13.1, "r²SCAN's_slowest_and_fastest_cells": [-12.4, -11.4]}}, "by_cell": {"cell 1": {"search": "674 pulls (239 of them drawing together atoms of the film that had lost a bond) and 20 bands met 318 sites and 29 converged saddles, in 27,027 force calls, of which the last 7,141 gained little or nothing.", "barrier_eV": {"r²SCAN": 3.39, "r²SCAN+rVV10": 3.28, "PBEsol": 3.1, "HSE06": 3.56, "DD-PBE0": 3.73}, "r²SCAN": {"lowest_site": {"film's_bonds_changed": {"broken": {"Si–O": 3}}, "neighbours_Å": "O 1.86, O 1.87, O 1.87, O 2.15", "guest's_Bader_charge_e": 2.49, "cell's_moment_μB": 0.0, "guest's_Hirshfeld_moment_μB": 0.01, "highest_filled_level": {"over_the_film's_valence_edge_eV": 1.1, "share_on_the_guest": 0.29}, "lowest_empty_level": {"over_the_film's_valence_edge_eV": 2.65, "share_on_the_guest": 0.18}, "film's_strain_energy_eV": 14.34, "atoms_within_3.6_Å_of_the_guest_xyz": "O 0.32 1.56 -0.95; O -1.77 -0.52 -0.33; O 0.56 0.41 1.74; O 0.57 -2.07 0.17; Si 1.62 -1.72 -1.17; Si 0.34 1.46 3.00; Si -2.76 -1.71 -0.89; Si 0.49 2.41 -2.34; Si 0.52 -3.22 1.41"}, "highest_top": {"distance_from_the_lowest_site_Å": 6.0, "film's_bonds_changed_since_then": {"broken": {"Si–O": 1}, "made": {"Si–O": 3}}, "neighbours_Å": "O 1.87, O 2.24, O 2.35, Si 2.41, O 2.41, O 2.57, O 2.89", "guest's_Bader_charge_e": 1.63, "cell's_moment_μB": 0.0, "guest's_Hirshfeld_moment_μB": 0.05, "highest_filled_level": {"over_the_film's_valence_edge_eV": 2.76, "share_on_the_guest": 0.65}, "lowest_empty_level": {"over_the_film's_valence_edge_eV": 4.43, "share_on_the_guest": 0.64}, "film's_strain_energy_eV": 7.05, "atoms_within_3.6_Å_of_the_guest_xyz": "O 0.59 1.51 -0.93; O -1.97 1.02 0.34; O 1.50 -0.70 -1.67; Si -0.75 1.91 1.26; O -0.43 -2.17 -0.95; O -0.93 -0.81 2.26; Si 1.21 -2.26 -1.19; O 1.80 -2.24 0.33; Si 2.08 2.11 -0.47; Si -1.85 -1.88 -1.84; Si -3.27 0.01 0.17; O -2.93 -1.19 -0.86; O 2.90 1.49 0.77; Si -0.31 0.33 3.35; O -0.94 1.78 2.89; O -1.51 -0.89 -3.06; O -0.73 3.42 0.71"}, "hops": [{"top_eV": 3.07, "neighbours_at_the_top_Å": "O 2.12, O 2.16, O 2.28, O 2.58", "next_site_eV": 2.16, "neighbours_there_Å": "O 1.84, O 2.18, O 2.21, Si 2.57", "guest_moves_Å": 3.4, "film's_largest_move_Å": 2.7, "lesser_sites_passed": 4}, {"top_eV": 2.95, "neighbours_at_the_top_Å": "O 2.02, O 2.05, O 2.83, Si 3.10", "next_site_eV": 0.78, "neighbours_there_Å": "O 1.85, O 1.90, O 2.32, O 2.39, Si 2.71, Si 2.75", "guest_moves_Å": 2.0, "film's_largest_move_Å": 1.5}, {"top_eV": 1.7, "neighbours_at_the_top_Å": "O 1.81, O 2.28, O 2.44, Si 2.55, O 2.84", "next_site_eV": 0.69, "neighbours_there_Å": "O 1.82, O 1.89, O 1.92, O 2.36, Si 2.72, Si 3.20", "guest_moves_Å": 2.2, "film's_largest_move_Å": 1.8, "lesser_sites_passed": 6}, {"top_eV": 3.01, "neighbours_at_the_top_Å": "O 1.91, O 1.94, Si 2.30, O 2.32, O 2.36, O 2.80", "next_site_eV": 1.94, "neighbours_there_Å": "O 1.84, O 2.21, O 2.29, O 2.45, O 2.46, Si 2.50", "guest_moves_Å": 2.0, "film's_largest_move_Å": 1.6, "lesser_sites_passed": 4}, {"top_eV": 3.39, "neighbours_at_the_top_Å": "O 1.87, O 2.24, O 2.35, Si 2.41, O 2.41, O 2.57, O 2.89", "next_site_eV": 1.21, "neighbours_there_Å": "O 1.70, O 2.18, O 2.25, Si 2.45, O 2.56, Si 2.58, O 2.79", "guest_moves_Å": 2.5, "film's_largest_move_Å": 2.6}, {"top_eV": 3.24, "neighbours_at_the_top_Å": "O 1.70, O 2.19, O 2.20, O 2.48, O 2.58, O 2.79", "next_site_eV": 1.97, "neighbours_there_Å": "O 1.71, O 1.90, O 1.98, O 2.27, Si 2.52", "guest_moves_Å": 3.3, "film's_largest_move_Å": 2.7, "lesser_sites_passed": 3}], "film's_bonds_changed_at_the_end": {"broken": {"Si–O": 4}, "made": {"Si–Si": 1, "Si–O": 4}}, "lasting_change_in_the_film_eV": 7.59}}, "cell 2": {"search": "671 pulls (227 of them drawing together atoms of the film that had lost a bond) and 32 bands met 413 sites and 42 converged saddles, in 32,372 force calls, of which the last 4,856 gained little or nothing.", "barrier_eV": {"r²SCAN": 3.26, "r²SCAN+rVV10": 3.2, "PBEsol": 3.6, "HSE06": 3.41, "DD-PBE0": 3.25}, "r²SCAN": {"lowest_site": {"film's_bonds_changed": {"broken": {"Si–O": 3}, "made": {"Si–Si": 1}}, "neighbours_Å": "O 1.87, O 1.88, O 1.90, O 2.20, O 2.50, Si 2.58", "cell's_moment_μB": 0, "highest_filled_level": {"over_the_film's_valence_edge_eV": 0.0, "share_on_the_guest": 0.33}, "lowest_empty_level": {"over_the_film's_valence_edge_eV": 3.91, "share_on_the_guest": 0.54}, "film's_strain_energy_eV": 14.33, "atoms_within_3.6_Å_of_the_guest_xyz": "O 1.79 0.53 0.15; O -0.67 1.23 1.26; O -1.70 -0.25 -0.80; O 0.53 -2.08 -0.50; O 0.55 -0.55 -2.37; Si -0.08 -1.40 2.17; Si 0.96 -2.14 -2.13; Si -1.39 0.99 2.73; Si 2.70 1.60 0.96; Si -0.41 -3.29 0.19; O -0.79 -2.78 1.66; O -1.15 -0.61 3.08; Si -2.69 0.13 -2.04"}, "highest_top": {"distance_from_the_lowest_site_Å": 3.3, "film's_bonds_changed_since_then": {"broken": {"Si–O": 1}, "made": {"Si–O": 2}}, "neighbours_Å": "O 1.74, O 1.92, O 2.19, O 2.47", "cell's_moment_μB": 0.0, "guest's_Hirshfeld_moment_μB": 0.03, "highest_filled_level": {"over_the_film's_valence_edge_eV": 3.3, "share_on_the_guest": 0.7}, "lowest_empty_level": {"over_the_film's_valence_edge_eV": 5.27, "share_on_the_guest": 0.53}, "film's_strain_energy_eV": 12.62, "atoms_within_3.6_Å_of_the_guest_xyz": "O 0.72 -0.23 1.57; O -0.61 -1.72 -0.58; O 0.47 2.12 -0.29; O 0.14 0.79 -2.33; Si 0.69 2.29 -1.95; Si -1.27 -2.38 -1.91; O 3.35 -0.81 0.00; O -1.52 -1.15 -2.95; Si -0.27 -0.31 -3.52; Si 0.91 3.34 0.79"}, "hops": [{"top_eV": 1.95, "neighbours_at_the_top_Å": "O 1.90, O 1.94, O 2.13, O 2.14, O 2.92", "next_site_eV": 0.67, "neighbours_there_Å": "O 1.83, O 1.85, O 2.14, O 2.26", "guest_moves_Å": 3.5, "film's_largest_move_Å": 1.9, "lesser_sites_passed": 1}, {"top_eV": 3.26, "neighbours_at_the_top_Å": "O 1.74, O 1.92, O 2.19, O 2.47", "next_site_eV": 0.08, "neighbours_there_Å": "O 1.82, O 1.88, O 1.89, Si 2.63, O 2.67", "guest_moves_Å": 2.3, "film's_largest_move_Å": 1.7, "lesser_sites_passed": 1}, {"top_eV": 2.24, "top_is": "the highest point of a pull or a band, as no saddle converged", "neighbours_at_the_top_Å": "O 1.80, O 1.84, O 2.08, Si 2.99", "next_site_eV": 0.37, "neighbours_there_Å": "O 1.84, O 1.84, O 1.94, O 2.38, Si 2.62", "guest_moves_Å": 1.2, "film's_largest_move_Å": 1.3}, {"top_eV": 3.14, "neighbours_at_the_top_Å": "O 2.17, O 2.20, O 2.22, Si 2.60, O 2.68, O 2.74", "next_site_eV": 1.43, "neighbours_there_Å": "O 1.86, O 1.90, O 1.91, Si 2.60, Si 2.85", "guest_moves_Å": 4.2, "film's_largest_move_Å": 2.5, "lesser_sites_passed": 5}, {"top_eV": 3.05, "neighbours_at_the_top_Å": "O 1.85, O 1.89, Si 2.59", "next_site_eV": 0.54, "neighbours_there_Å": "O 1.87, O 1.88, O 1.88, O 2.12", "guest_moves_Å": 7.3, "film's_largest_move_Å": 2.5, "lesser_sites_passed": 18}, {"top_eV": 3.06, "neighbours_at_the_top_Å": "O 1.83, O 1.87, O 2.19, Si 2.57, O 2.82", "next_site_eV": 2.5, "neighbours_there_Å": "O 1.86, O 2.00, O 2.36, Si 2.38, O 2.43", "guest_moves_Å": 1.7, "film's_largest_move_Å": 2.1}], "film's_bonds_changed_at_the_end": {"broken": {"Si–Si": 1, "Si–O": 2}, "made": {"Si–O": 3}}, "lasting_change_in_the_film_eV": -6.41}}}, "doubts": ["Some of these results are doubtful; see the notes after them."], "notes_on_the_results": {"doubts": ["In cell 1 the guest leaves the film damaged, so a lower way probably exists, which may be a collective one.", "In cell 2 the single points put the barrier far from the search's own, so an electronic state probably differs.", "In the single step over the highest top in cell 2, one of the film's atoms moves 1.5 Å, and the guest only 0.5 Å. That may be what frees the guest, or a lower chain may avoid it."]}, "run_times": ["further relaxations at one charge, in r²SCAN at the searches' cutoff, in our DFT code, 2 runs (109 atoms): 102 to 108 s each on one H100.", "a stretch of the search for hops, in r²SCAN at the searches' cutoff, in our DFT code, 5 runs (109 atoms): 522 to 3,517 s each on one H100.", "searches for saddles and their ends with a learned potential, and not DFT, 4 runs (109 atoms): 595 to 785 s each on one shared H100.", "bands that could complete a lower chain, in r²SCAN at the searches' cutoff, in our DFT code (109 atoms): 63 s on one H100.", "single points in r²SCAN, with the search for lower states, in our DFT code, 8 runs (108 to 109 atoms): 71 to 2,813 s each on 8 vCPUs (AMD EPYC 9755).", "single points in r²SCAN, then r²SCAN+rVV10, then PBEsol, with the search for lower states, in our DFT code, 6 runs (109 atoms): 341 to 1,357 s each on 8 vCPUs (AMD EPYC 9755).", "single points in HSE06, then DD-PBE0, with the search for lower states, in our DFT code, 6 runs (109 atoms): 35 to 99 s each on one H100.", "relaxations of the film with the guest taken out, in r²SCAN at the searches' cutoff, in our DFT code, 2 runs (108 atoms): 382 to 574 s each on 4 vCPUs (AMD EPYC 9755)."]}